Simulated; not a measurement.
{"formula": "MgSiP2", "space_group": "I-42d", "property": "relaxed structure and ground state", "method": {"name": "rVV10", "program": "VASP 6.6.1", "in_general": "The crystal is relaxed with density functional theory in VASP, a plane-wave PAW code, using rVV10, a nonlocal van der Waals functional, with spin. DFT starts from a learned potential's guess (PET-MAD or PET-OMat) where that lies near the starting structure, and from the starting structure too where the guess goes far. A few collinear magnetic orders are tried wherever a moment survives, and the relaxation keeps the starting symmetry unless such an order lowers it. All this is at 0 K, for perfectly ordered crystals, without zero-point energy, spin–orbit coupling or a Hubbard U. VASP gives the energies, forces and stresses, and our own optimiser moves the atoms and the cell, with the stress corrected for the finite cutoff."}, "structure": {"cell": {"a": 5.732, "c": 10.369}, "sites": [["Mg", "4a", 0, 0, 0], ["Si", "4b", 0, 0, 0.5], ["P", "8d", 0.2896, 0.25, 0.125]], "relaxed_in": "rVV10", "starting_structure": "a calculated one from the Open Quantum Materials Database", "before_relaxation": {"space_group": "I-42d", "cell": {"a": 5.737, "c": 10.253}, "sites": [["Mg", "4a", 0, 0, 0], ["Si", "4b", 0, 0, 0.5], ["P", "8d", 0.2911, 0.25, 0.125]]}}, "values": {"volume_Å3_per_atom": 21.29, "density_g_per_cm3": 2.23, "formation_energy_eV_per_atom": -0.462, "band_gap_eV": 1.45, "least_direct_gap_eV": 1.45, "magnetic_order": "none"}, "notes_on_the_results": {"notes": ["Relaxed MgSiP₂: space group I-42d, 8 atoms in the primitive cell, 21.29 Å³ per atom, 2.23 g/cm³", "Neighbours: Mg has 4 P at 2.55 Å [MgP₄ tetrahedron, angles 105 to 119°]. Si has 4 P at 2.28 Å [SiP₄ tetrahedron]. P has 2 Si at 2.28 Å (116° apart) and 2 Mg at 2.55 Å. The shortest Mg–Mg distance is 3.86 Å, Mg–Si 3.86 Å and Si–Si 3.86 Å.", "Formation energy: −0.462 eV per atom, from hcp Mg (space group P6_3/mmc), Si (space group Fd-3m) and black P (space group Cmce; measured enthalpies start from red P or else from white P, which lies higher).", "Magnetism: no moments survive from a start with parallel spins.", "Band gap (rVV10): 1.45 eV, direct, at Γ."]}, "run_times": {"this_calculation": ["VASP, rVV10 single point, 2 runs (8 atoms): 20 s (32 k-points, spin-polarised, light settings) and 35 s (147 k-points) on 16 vCPUs.", "The learned potential PET-OMat, finite-difference Hessian to precondition DFT's relaxation (8 atoms): 12 s on 4 vCPUs (AMD EPYC).", "VASP, rVV10 relaxation (8 atoms, 32 k-points, 3 steps): 62 s on 16 vCPUs (Intel Xeon).", "VASP, rVV10 single point with band energies (8 atoms, 75 k-points, bands at 49 k-points): 46 s on 16 vCPUs (Intel Xeon).", "Together these used 44 vCPU-minutes."]}}